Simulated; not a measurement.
{"what": "The passage of one Nb atom through monolayer 1T-HfSe₂ with no defect.", "series": ["Metals through monolayer 1T-HfSe₂ with no defect (the metal changes)", "Nb through openings in monolayer 1T-HfSe₂ (the opening changes)", "Nb through sheets with no defect (the sheet changes)"], "method": "Plane-wave PAW DFT in our DFT code, with a smooth cutoff about 450 eV, Gaussian smearing of 0.01 eV, a dipole correction and a search for lower electronic states at each minimum and top. Structures, and every value that names no other method, are from r²SCAN+rVV10 on Γ alone, at its own lattice constant. The values of HSE06+rVV10, rev-vdW-DF2, RPBE are single points at those structures, and not their own minima or saddles. HSE06's rVV10 has our DFT code's own fitted damping. RPBE has no dispersion. Each value under energies includes the change that r²SCAN+rVV10 gave on a Γ-centred 3×3 k-mesh. The periodic cell is neutral, with one guest, and the sheet free-standing, with no substrate, metal film or field. Energies are static, with no zero-point or thermal terms, and with collinear spin and no spin–orbit coupling.", "search": "The learned potential PET-MAD-S 1.6 proposed the structures: it dropped the atom on up to ten spots of each face (or of one, where they're alike) and put it at 16 random places in the sheet, all within 2.5 Å of the cell's middle, and relaxed 4 ways through, of which 2 had their minima relaxed in DFT. The minima and tops given here were then relaxed in r²SCAN+rVV10, with every atom free and the cell fixed, the tops by a climbing elastic band. The atom was also dropped on any of the usual sites that those lacked in r²SCAN+rVV10 itself. The path is the lowest over all those hops, which may be joined through copies by symmetry. Hops that looked far lower than the highest weren't climbed. No path was tried on which the atom stays behind in place of one of the sheet's, so a lower route may exist.", "lab_check": "The barriers are unchecked, as we found no measured one for a metal's passage through a known opening. Against related measurements, mostly on supported sheets or bulk crystals, r²SCAN+rVV10 missed two of our marks. Taking a top under the free atom's energy plus 0.3 eV as passable, it gave 4 of 5 reported outcomes (3 of them inferred with DFT's help), but not the only one that was blocked, Au at bilayer silica. For K on graphene it gave a binding 46% (0.46 eV) stronger, and a height just over 7% lower, than those on graphite, against marks of 25% and 7%. It met our marks on 6 bond lengths in graphene's holes (1.2% off on average; 4 are EXAFS fits of N-doped carbon powders) and on adatoms' sites and magnetism (5 of 6 right, but not Co's site).", "known_errors": "The search can miss a lower path or minimum. A second one, with other random starts and twice the effort, moved 5 of 58 random cases' barriers by over 0.1 eV: one down by 0.4 eV (53%), and four up by 8 to 14%. Another learned potential led DFT to a barrier over 0.1 eV lower in 2 of 27 (by 4 to 5%), and to such a deeper minimum in 1 of 28 (by 7% of its binding). Cells about twice as large moved 10 barriers by 0.05 eV on average (1.5% of their mean, but 45% of the smallest), and their binding energies by up to 7%, though the cases that depend most on the k-mesh weren't among them. In 4 cases VASP, on the same structures, differed by up to 0.02 eV in the barrier (at most 8%) and up to 0.13 eV in the binding energy (29% of that one).", "definitions": "A minimum counts if the guest has pulled none of the sheet's atoms from its place, or else only where no other was found. A landing is the lowest such one that an atom dropped from that side relaxed into, which can lie within the sheet, or at which the proposed paths stopped at over 2.1 Å from the middle on that side, if the way from there has the same top. A barrier is the path's top over that landing, so it leaves out the energy to get away again afterwards. The binding energy is the free atom's and the empty sheet's, less that of the deepest minimum that counts, which needn't lie on the path. A height is over the sheet's middle plane, as that lies about the atom. The solid metal is bcc Nb.", "doubts": ["Some of these results are doubtful; see the notes after them."], "empty_sheet": {"cell": "Hf16Se32", "unstrained_lattice_constant_A": 3.755, "faces_are_alike": true, "widest_straight_channel_radius_to_the_nuclei_A": 1.24, "cell_moment_muB": {"r²SCAN+rVV10": 0.0, "HSE06+rVV10": 0.0, "rev-vdW-DF2": 0.0, "RPBE": 0.0}, "highest_filled_and_lowest_empty_level_from_the_upper_vacuum_eV": {"r²SCAN+rVV10": [-5.88, -4.96], "HSE06+rVV10": [-6.13, -4.84]}}, "free_atom_moment_muB": {"r²SCAN+rVV10": 5.0, "HSE06+rVV10": 5.0, "rev-vdW-DF2": 5.0, "RPBE": 5.0}, "energies": {"barrier_from_above_eV": {"r²SCAN+rVV10": 2.21, "HSE06+rVV10": 2.31, "rev-vdW-DF2": 1.66, "RPBE": 1.75}, "binding_energy_eV": {"r²SCAN+rVV10": 4.06, "HSE06+rVV10": 4.14, "rev-vdW-DF2": 4.94, "RPBE": 4.03}, "top_over_the_free_atom_eV": {"r²SCAN+rVV10": -1.84, "HSE06+rVV10": -1.84, "rev-vdW-DF2": -3.28, "RPBE": -2.28}, "deepest_minimum_over_the_solid_metal_eV": {"r²SCAN+rVV10": 2.71}, "top_over_the_solid_metal_eV": {"r²SCAN+rVV10": 4.92}}, "agreement": {"barrier_from_above": "The 4 functionals span 0.65 eV (29% of r²SCAN+rVV10's value), and agree on the sign.", "binding_energy": "The 4 functionals span 0.91 eV (22% of r²SCAN+rVV10's value), and agree on the sign.", "top_over_the_free_atom": "The 4 functionals span 1.44 eV (78% of r²SCAN+rVV10's value), and agree on the sign."}, "rates": {"about": "log₁₀ of the passages a second of an atom at the upper landing, by Arrhenius's law with an assumed, and not calculated, attempt frequency of 10¹³ per second. It leaves out getting away on the far side, and the atom's leaving by easier ways.", "at_100_C": {"r²SCAN+rVV10": -16.8, "HSE06+rVV10": -18.2, "rev-vdW-DF2": -9.4, "RPBE": -10.6, "spread_in_decades": 8.8}, "at_400_C": {"r²SCAN+rVV10": -3.5, "HSE06+rVV10": -4.3, "rev-vdW-DF2": 0.6, "RPBE": -0.1, "spread_in_decades": 4.9}}, "landing_from_above": {"height_A": 2.34, "nearest_neighbours_A": {"Se": [2.46, 2.47, 2.47], "Hf": [3.0, 3.03, 3.21]}, "guest_hirshfeld_moment_muB": 0.56, "guest_bader_charge_e": 0.88, "largest_move_of_a_sheet_atom_A": 0.28, "cell_moment_muB": {"r²SCAN+rVV10": 1.0, "HSE06+rVV10": 1.0, "rev-vdW-DF2": 1.0, "RPBE": 1.0}, "highest_filled_and_lowest_empty_level_from_the_upper_vacuum_eV": {"r²SCAN+rVV10": [-5.11, -4.8], "HSE06+rVV10": [-5.32, -4.66]}}, "top_of_the_path": {"height_A": 0.32, "nearest_neighbours_A": {"Se": [2.45, 2.55, 2.63, 2.71, 2.87], "Hf": [2.76, 2.86, 3.31, 3.49]}, "guest_hirshfeld_moment_muB": 0.13, "guest_bader_charge_e": 1.17, "sheet_bonds_opened": ["Hf–Se from 2.67 to 3.91 Å", "Hf–Se from 2.67 to 3.83 Å", "Hf–Se from 2.67 to 4.29 Å"], "largest_move_of_a_sheet_atom_A": 1.39, "cell_moment_muB": {"r²SCAN+rVV10": 1.0, "HSE06+rVV10": 1.0, "rev-vdW-DF2": 1.0, "RPBE": 1.0}, "about_the_moments": "On the finer k-mesh r²SCAN+rVV10 gives the cell 0.33 μB, so these moments, and the splitting of any levels, come partly from the coarser one.", "highest_filled_and_lowest_empty_level_from_the_upper_vacuum_eV": {"r²SCAN+rVV10": [-5.0, -4.81], "HSE06+rVV10": [-5.1, -4.7]}, "energy_of_bending_the_sheet_alone_eV": 5.59}, "path": {"about": "From above to below, in r²SCAN+rVV10, without the finer mesh. Energies count from the landing from above, and the images' include the smearing's entropy.", "steps": [{"minimum_eV": 0.0, "height_A": 2.34, "nearest_neighbours_A": {"Se": [2.46, 2.47, 2.47], "Hf": [3.0, 3.03, 3.21]}}, {"hop": "climbed", "top_eV": 0.58, "images_height_A": [2.34, 2.26, 2.05, 1.7, 1.38], "images_eV": [0.0, 0.1, 0.18, 0.58, 0.35], "images_cell_moment_muB": [1.0, 1.0, 1.0, 1.0, 1.0]}, {"minimum_eV": 0.35, "height_A": 1.38, "nearest_neighbours_A": {"Se": [2.46, 2.46, 2.46, 2.74], "Hf": [2.98, 2.98, 2.98]}}, {"hop": "climbed", "top_eV": 1.82, "images_height_A": [1.38, 1.32, 1.27, 0.94, 0.53, 0.53, 0.32, -0.0], "images_eV": [0.35, 0.58, 0.51, 1.73, 1.72, 1.67, 1.82, 1.41], "images_cell_moment_muB": [1.0, 1.0, 1.0, 1.0, 1.0, 1.0, 1.0, 1.0], "its_dips_relaxed": [{"minimum_eV": 0.5, "height_A": 1.27, "nearest_neighbours_A": {"Se": [2.41, 2.59, 2.59, 2.8], "Hf": [2.9, 2.9, 3.26, 3.53]}}, {"minimum_eV": 1.48, "height_A": 0.51, "nearest_neighbours_A": {"Se": [2.5, 2.57, 2.6, 2.62, 3.01], "Hf": [2.71, 2.96, 3.38, 3.45]}}]}, {"minimum_eV": 1.41, "height_A": -0.0, "nearest_neighbours_A": {"Se": [2.63, 2.63, 2.83, 2.83, 2.95, 2.95], "Hf": [2.71, 2.71, 3.26, 3.27]}}, {"hop": "a copy of another by symmetry", "top_eV": 1.82, "images_height_A": [0.0, -0.32, -0.53, -0.53, -0.94, -1.27, -1.32, -1.38], "images_eV": [1.41, 1.82, 1.67, 1.72, 1.73, 0.51, 0.58, 0.35], "images_cell_moment_muB": [1.0, 1.0, 1.0, 1.0, 1.0, 1.0, 1.0, 1.0], "its_dips_relaxed": [{"minimum_eV": 0.5, "height_A": -1.27, "nearest_neighbours_A": {"Se": [2.41, 2.59, 2.59, 2.8], "Hf": [2.9, 2.9, 3.26, 3.53]}}, {"minimum_eV": 1.48, "height_A": -0.51, "nearest_neighbours_A": {"Se": [2.5, 2.57, 2.6, 2.62, 3.01], "Hf": [2.71, 2.96, 3.38, 3.45]}}]}, {"minimum_eV": 0.35, "height_A": -1.38, "nearest_neighbours_A": {"Se": [2.46, 2.46, 2.46, 2.74], "Hf": [2.98, 2.98, 2.98]}}, {"hop": "climbed", "top_eV": 0.58, "images_height_A": [-1.38, -1.7, -2.04, -2.26, -2.34], "images_eV": [0.35, 0.58, 0.19, 0.08, 0.0], "images_cell_moment_muB": [1.0, 1.0, 1.0, 1.0, 1.0]}, {"minimum_eV": 0.0, "height_A": -2.34, "nearest_neighbours_A": {"Se": [2.46, 2.47, 2.47], "Hf": [3.0, 3.03, 3.21]}}], "higher_paths_tops_eV": [2.2]}, "structures": {"about": "Cartesian positions in Å, from r²SCAN+rVV10, of the guest and of 24 of the sheet's atoms about its way.", "cell": [[15.019, 0.0, 0.0], [-7.51, 13.007, 0.0], [0.0, 0.0, 17.0]], "empty": ["Hf -0.94 1.63 0.00", "Se 0.94 0.54 1.56", "Se -0.94 -0.54 -1.55", "Se -0.94 3.79 1.56", "Se -2.82 2.71 -1.56", "Hf 2.82 -4.88 0.00", "Hf 0.94 -1.63 0.00", "Se 2.82 -2.71 1.55", "Se 0.94 -3.79 -1.56", "Hf 2.81 1.63 0.00", "Se 4.69 0.54 1.56", "Se 2.82 -0.54 -1.56", "Hf 0.94 4.88 0.00", "Se 2.82 3.79 1.55", "Se 0.94 2.71 -1.56", "Hf 4.69 -1.62 0.00", "Se -4.69 -2.71 1.56", "Hf -4.69 1.62 0.00", "Se -2.82 0.54 1.56", "Se -4.69 -0.54 -1.56", "Hf -0.94 -4.88 0.00", "Hf -2.82 -1.62 0.00", "Se -0.94 -2.71 1.56", "Se -2.82 -3.79 -1.55"], "landing_from_above": ["Nb -0.88 -0.53 2.33", "Hf -0.93 1.50 0.08", "Se 1.16 0.68 1.66", "Se -0.92 -0.53 -1.64", "Se -0.94 3.76 1.58", "Se -2.77 2.69 -1.52", "Hf 2.80 -4.85 0.00", "Hf 0.82 -1.55 0.09", "Se 2.79 -2.69 1.58", "Se 0.95 -3.75 -1.52", "Hf 2.85 1.65 -0.13", "Se 4.71 0.57 1.54", "Se 2.79 -0.57 -1.54", "Hf 0.93 4.84 0.01", "Se 2.85 3.80 1.53", "Se 0.91 2.70 -1.55", "Hf 4.65 -1.61 0.01", "Se -4.66 -2.69 1.55", "Hf -4.74 1.67 -0.09", "Se -2.97 0.60 1.67", "Se -4.67 -0.55 -1.54", "Hf -0.93 -4.94 -0.10", "Hf -2.77 -1.60 -0.03", "Se -0.98 -2.90 1.66", "Se -2.81 -3.77 -1.54"], "top_of_the_path": ["Nb -0.05 -0.34 0.45", "Hf -1.29 2.03 -0.57", "Se 1.09 0.81 2.29", "Se -1.03 -0.35 -1.91", "Se -1.02 3.76 1.34", "Se -3.16 2.90 -1.99", "Hf 3.06 -5.12 -0.02", "Hf 1.35 -2.70 0.79", "Se 3.40 -3.14 2.12", "Se 1.06 -3.84 -1.47", "Hf 2.83 1.63 0.50", "Se 4.84 0.53 1.84", "Se 2.36 -0.76 -0.72", "Hf 0.93 4.90 -0.07", "Se 2.77 3.97 1.71", "Se 1.12 2.58 -1.41", "Hf 4.73 -1.71 0.32", "Se -4.62 -2.62 1.32", "Hf -4.80 1.72 -0.16", "Se -2.66 0.61 1.19", "Se -4.88 -0.43 -1.82", "Hf -1.00 -4.98 -0.20", "Hf -3.00 -1.52 -0.45", "Se -1.14 -2.52 1.43", "Se -2.76 -3.79 -1.77"]}, "notes_on_the_results": {"doubts": ["The finer k-mesh moved r²SCAN+rVV10's binding energy from 4.63 to 4.06 eV, so it probably depends on the cell's size too.", "The finer k-mesh moved r²SCAN+rVV10's barrier from 1.81 to 2.21 eV, so it probably depends on the cell's size too."]}, "run_times": ["relaxation with r²SCAN+rVV10 in our DFT code (3 atoms): 8 s on 8 vCPUs (AMD EPYC).", "starting structures, relaxed by the learned potential PET-MAD-S 1.6 (48 atoms): 27 s on 4 vCPUs (AMD EPYC).", "r²SCAN+rVV10 relaxations in our DFT code, with searches for lower electronic states, 13 runs (48 to 49 atoms): 54 to 1,558 s each on 16 vCPUs (AMD EPYC, AMD EPYC 9755, Intel Xeon).", "a search for resting places and paths, by the learned potential PET-MAD-S 1.6 (49 atoms): 492 s on 8 vCPUs (Intel Xeon).", "r²SCAN+rVV10 climbing elastic band in our DFT code, with a search for lower electronic states at its top, 5 runs (49 atoms): 1,444 to 7,689 s each on 16 vCPUs (AMD EPYC, AMD EPYC 9755, Intel Xeon).", "single points in our DFT code, with searches for lower electronic states, by r²SCAN+rVV10, rev-vdW-DF2, RPBE, 4 runs (1 to 49 atoms): 61 to 1,825 s each on 16 vCPUs (AMD EPYC, AMD EPYC 9755, Intel Xeon).", "HSE06+rVV10 single point in our DFT code, started from r²SCAN+rVV10's, with searches for lower electronic states, 2 runs (49 atoms): 44 to 51 s each on one H100.", "single points in our DFT code, with searches for lower electronic states, by r²SCAN+rVV10 (48 atoms): 193 s on 16 vCPUs (AMD EPYC).", "HSE06+rVV10 single point in our DFT code, started from r²SCAN+rVV10's, with searches for lower electronic states, 2 runs (1 to 48 atoms): 25 to 27 s each on one H200.", "r²SCAN+rVV10 relaxation of the solid metal in our DFT code (1 atoms): 9 s on 8 vCPUs (AMD EPYC)."]}